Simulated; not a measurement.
{"fragment": "CH3C(C)CHC(C)CH3", "formula": "C7H7", "covered_by": "N*, 4 in the cell, or 3.9 a nm²", "face": "Ru(0001)", "about": "Part of a network of reactions for the thermal atomic layer deposition of Ru on itself. The slab was cut from the crystal at rev-vdW-DF2's lattice (a = 2.711, c = 4.276 Å), and is 6.4 Å thick, with its lowest 50% of atoms held. In rev-vdW-DF2's tests of this slab with Cl, CO and an adatom, a finer k-mesh than the energies' moved an energy of adsorption by up to 0.01 eV (0.5%), a wider cell (where the site was the same) by 0.01 eV (0.6%), and more held layers by 0.07 eV (3.3%), where the percentages are of those energies' mean size.", "method": "Plane-wave PAW DFT in our DFT code. rev-vdW-DF2 made the structures and vibrations, from starts that learned potentials proposed, and r²SCAN+rVV10, optB88-vdW and RPBE are single points on those structures. optB88-vdW is close kin to rev-vdW-DF2, so their agreement shows little. RPBE has no dispersion, so it binds large fragments too weakly, to the slab and to each other. A star marks what is adsorbed. Energies are electronic, with no zero-point energy unless they say so. PET-MAD ran with D3 dispersion. The slab is Ru64, with its lowest 32 atoms held, in a cell of 1.02 nm² by 25 Å, with a dipole correction. Its k-mesh is 2×2 shifted for structures and 3×3 shifted for energies, which are extrapolated from a Gaussian smearing of 0.2 eV. Each energy had a search for lower electronic states. rev-vdW-DF2's also tested for a magnet, and the other methods have spin only where it found one. In a bond or a structure the slab's atoms are marked (s) and the layer's (l), and z is from the slab's highest atom under the layer alone. Atoms count as bonded within 1.22 times the sum of their covalent radii plus 0.1 Å, and hollows of different stacking aren't told apart. Wavenumbers are with the slab held still, so by the reduced mass the stretch of a bond to one of its atoms is too low, by up to about half where that atom is much the lighter. The layer is held still too, so the stretch of a heavy atom's bond to one of its light atoms can be several times too low. The layer's copies are spectators, and whatever the equation names is added to them. Every structure has that same count, which stay whole on the slab but are arranged anew, and its energy is taken against the layer alone, as its own search arranged it, which needn't be the lowest way. What is added can squeeze the spectators into the rest of a small cell, which can cost more than on a wide face at this coverage. Only a metal atom that is added, bare or in a complex, may bond to spectators, and not if one of its ligands is their like. Any other bond to one counts as another species, and so as another step. Whether such a layer would form, or last at a process's temperature, isn't tested here.", "the_layer_alone_in_rev-vdW-DF2": {"copies_by_their_bonds": {"N to 3 Ru": 4}}, "known_errors": ["Against 9 binding energies of H, O and small molecules on Ru, Rh and Ir, derived from measurements, the mean absolute error was 0.33 eV (29% of the mean size) in rev-vdW-DF2, 0.49 (43%) in r²SCAN+rVV10, 0.33 (29%) in optB88-vdW and 0.29 (25%) in RPBE. In rev-vdW-DF2, all of them were too strong. RPBE's error is mostly that of NH₃ and two alkanes, which it binds too weakly or not at all. In rev-vdW-DF2, 7 differences between them of over 0.2 eV (0.61 on average) were 25% off, and 100% had the right sign. So rev-vdW-DF2 missed our pass mark (0.2 eV and 25%, with differences under 50% off and 85% right in sign). Trends between faces are barely tested. No measured case had a halogen, a precursor or a large ligand, or was on Mo or a compound.", "That check is of clean faces. Among spectators only two values were checked, water's binding among O on Ru and CO's barrier to burning among O on Rh (with 0.44 of a layer, against the measured 0.5), and the mean absolute error was 0.18 eV (20% of the mean size) in rev-vdW-DF2, 0.33 (37%) in r²SCAN+rVV10, 0.18 (21%) in optB88-vdW and 0.27 (30%) in RPBE. These are too few for a pass.", "A lower arrangement may exist. A fragment that is no step's reactant has seldom had such a start.", "Of 161 random states and tops on covered faces, a search twice as long from another seed found one lower by over 0.1 eV for 29 (18%), by 1.12 eV at most, and only a higher one for 25. It found one for 1 of the 2 that had none.", "In 14 random cases with no spin in the narrower cells, VASP's r²SCAN+rVV10 gave the saddles' heights over their two ends within 0.008 eV of this program's on average (1.0% of their mean size), and 0.04 eV at worst."], "search": "The learned potential PET-MAD relaxed 56 starts, and then 32 changes to the lowest. Some were set aside, as it broke up (2 starts); it bonded to a spectator (2 starts). Another learned potential relaxed the lowest again. DFT relaxed 5 of the proposed structures.", "reaction": "7 CH4(g) → CH3C(C)CHC(C)CH3* + 10.5 H2(g)", "its_energy_eV": {"covered": {"rev-vdW-DF2": 5.61, "r²SCAN+rVV10": 6.34, "optB88-vdW": 5.77, "RPBE": 8.19, "range": "2.58 eV, 40% of their mean size (0.73 eV without RPBE)", "signs": "agree"}, "clean": {"rev-vdW-DF2": 4.64, "r²SCAN+rVV10": 5.23, "optB88-vdW": 4.79, "RPBE": 7.14}}, "rise_from_the_clean_face_eV": {"rev-vdW-DF2": 0.98, "r²SCAN+rVV10": 1.1, "optB88-vdW": 0.98, "RPBE": 1.05, "range": "0.12 eV, 12% of their mean size (0.12 eV without RPBE)", "signs": "agree"}, "in_rev-vdW-DF2": {"bonded": "C to 3 Ru (×2); C to 1 Ru (×2)", "bonded_on_the_clean_face": "C to 3 Ru (×2); C to 1 Ru (×2)", "bonds_to_the_slab_Å": {"C1–Ru(s)": [1.97, 2.01, 2.14], "C2–Ru(s)": [2.26], "C9–Ru(s)": [2.26], "C10–Ru(s)": [1.99, 2.0, 2.09]}, "own_bonds_Å": {"C1–C2": 1.43, "C2–C3": 1.51, "C2–C7": 1.43, "C7–C9": 1.44, "C9–C10": 1.43, "C9–C11": 1.51}, "bader_charge_e": -0.85, "bader_charges_e": {"C1": -0.47, "C2": -0.05, "C3": 0.03, "C7": -0.07, "C9": -0.05, "C10": -0.46, "C11": 0.03}, "work_function_eV": {"the_layer_alone": 5.59, "with_it": 4.71}, "wavenumbers_cm-1": "107 118 145 175 196 209 239 273 303 378 441 450 488 546 568 575 650 869 905 915 986 994 1008 1012 1174 1201 1297 1332 1350 1355 1413 1416 1418 1430 1434 2923 2926 2988 2989 3019 3020 3028", "to_the_nearest_spectators_Å": ["H13–N(l) 2.87", "H12–N(l) 3.02", "H6–N(l) 3.46"], "structure_Å": "C1 0.00 0.00 1.29; C2 -0.98 -0.48 2.21; C3 -0.74 -1.66 3.13; H4 -0.45 -1.29 4.13; H5 0.07 -2.30 2.75; H6 -1.65 -2.27 3.24; C7 -2.18 0.28 2.38; H8 -2.98 -0.20 2.95; C9 -2.35 1.70 2.16; C10 -1.45 2.37 1.28; C11 -3.31 2.42 3.08; H12 -4.27 1.90 3.14; H13 -3.49 3.45 2.73; H14 -2.88 2.47 4.09; Ru(s) -1.52 -0.84 0.04; Ru(s) 1.24 -0.78 -0.03; Ru(s) -0.08 1.58 0.05; Ru(s) -2.85 1.57 -0.04; Ru(s) -1.47 3.88 -0.01; N(l) -5.44 4.74 1.07; N(l) -5.48 0.06 1.07; N(l) -2.95 -4.65 1.09"}, "run_times": ["a search for a fragment's layers with the learned potential PET-MAD (84 atoms): 798 s on 16 vCPUs (AMD EPYC).", "anneals by molecular dynamics, and relaxations with a learned potential, and not DFT (68 atoms): 113 s on one shared H100.", "relaxations with a learned potential, and not DFT, 2 runs (68 to 82 atoms): 1 to 2 s each on one shared H100.", "rev-vdW-DF2 relaxation of a slab in our DFT code, 10 runs (68 to 82 atoms): 31 to 243 s each on 16 vCPUs (AMD EPYC, Intel Xeon).", "rev-vdW-DF2 single point on a slab in our DFT code, with a search for lower electronic states, 5 runs (68 to 82 atoms): 24 to 453 s each on 16 vCPUs (AMD EPYC, Intel Xeon).", "a search for a fragment's poses with the learned potential PET-MAD (78 atoms): 294 s on 16 vCPUs (AMD EPYC).", "a search for a fragment's poses among spectators with the learned potential PET-MAD (82 atoms): 172 s on 16 vCPUs (AMD EPYC).", "r²SCAN+rVV10 single point on a slab in our DFT code, with a search for lower electronic states, 2 runs (68 to 82 atoms): 135 to 170 s each on 16 vCPUs (AMD EPYC).", "optB88-vdW single point on a slab in our DFT code, with a search for lower electronic states, 2 runs (68 to 82 atoms): 167 to 182 s each on 16 vCPUs (Intel Xeon).", "RPBE single point on a slab in our DFT code, with a search for lower electronic states, 2 runs (68 to 82 atoms): 46 to 110 s each on 16 vCPUs (AMD EPYC, Intel Xeon).", "rev-vdW-DF2 force constants of an adsorbate by finite differences in our DFT code, 3 runs (82 atoms): 463 to 1,592 s each on 16 vCPUs (AMD EPYC, Intel Xeon)."]}